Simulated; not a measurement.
{"step": "Ru(C2H5)Cp(CO)2* → RuCp(CO)2* + C2H5*", "covered_by": "O*, 16 in the cell, or 10.1 a nm²", "abbreviations": {"Cp": "cyclopentadienyl, C5H5"}, "face": "Ru(0001)", "about": "Part of a network of reactions for the thermal atomic layer deposition of Ru on itself. The slab was cut from the crystal at rev-vdW-DF2's lattice (a = 2.711, c = 4.276 Å), and is 6.4 Å thick, with its lowest 50% of atoms held. In rev-vdW-DF2's tests of this slab with Cl, CO and an adatom, a finer k-mesh than the energies' moved an energy of adsorption by up to 0.01 eV (0.5%), a wider cell (where the site was the same) by 0.01 eV (0.6%), and more held layers by 0.07 eV (3.3%), where the percentages are of those energies' mean size.", "method": "Plane-wave PAW DFT in our DFT code. rev-vdW-DF2 made the structures and vibrations, from starts that learned potentials proposed, and r²SCAN+rVV10, optB88-vdW and RPBE are single points on those structures. optB88-vdW is close kin to rev-vdW-DF2, so their agreement shows little. RPBE has no dispersion, so it binds large fragments too weakly, to the slab and to each other. A star marks what is adsorbed. Energies are electronic, with no zero-point energy unless they say so. PET-MAD ran with D3 dispersion. The slab is Ru100, with its lowest 50 atoms held, in a cell of 1.59 nm² by 27.5 Å, with a dipole correction. Its k-mesh is 2×2 shifted for structures and 3×3 shifted for energies, which are extrapolated from a Gaussian smearing of 0.2 eV. Each energy had a search for lower electronic states. rev-vdW-DF2's also tested for a magnet, and the other methods have spin only where it found one. In a bond or a structure the slab's atoms are marked (s) and the layer's (l), and z is from the slab's highest atom under the layer alone. Atoms count as bonded within 1.22 times the sum of their covalent radii plus 0.1 Å, and hollows of different stacking aren't told apart. Wavenumbers are with the slab held still, so by the reduced mass the stretch of a bond to one of its atoms is too low, by up to about half where that atom is much the lighter. The layer is held still too, so the stretch of a heavy atom's bond to one of its light atoms can be several times too low. The layer's copies are spectators, and whatever the equation names is added to them. Every structure has that same count, which stay whole on the slab but are arranged anew, and its energy is taken against the layer alone, as its own search arranged it, which needn't be the lowest way. What is added can squeeze the spectators into the rest of a small cell, which can cost more than on a wide face at this coverage. Only a metal atom that is added, bare or in a complex, may bond to spectators, and not if one of its ligands is their like. Any other bond to one counts as another species, and so as another step. Whether such a layer would form, or last at a process's temperature, isn't tested here. Each reactant and product is at its lowest found, in a cell of its own with the whole layer. But Ru(C2H5)Cp(CO)2* was sought by landing the free molecule, so a lower form may lie behind a barrier. A path may pass through such a form, and the values still count from the given one.", "the_layer_alone_in_rev-vdW-DF2": {"copies_by_their_bonds": {"O to 3 Ru": 16}}, "search": "The learned potential PET-MAD began 18 scans and 40 guesses with the bonds half made, tried tops in 112 further arrangements of the spectators, and refined the lowest. DFT tried 1 of its lowest paths, and a lower one may exist. Moves between sites, of the spectators too, are taken to be faster than the step.", "known_errors": ["Against 15 barriers of small molecules on Ru, Rh, Ir and NiAl, derived from measurements (three are those of functionals that match molecular beams, one of them RPBE), the mean absolute error was 0.41 eV (46% of the mean size) in rev-vdW-DF2, 0.50 (55%) in r²SCAN+rVV10, 0.35 (39%) in optB88-vdW and 0.16 (18%) in RPBE. On average rev-vdW-DF2 put the 7 from the gas 0.56 eV (77%) too low, the 5 splittings on the surface 0.29 eV (31%) too low and the 3 recombinations 0.28 eV (22%) too high. In rev-vdW-DF2, 29 differences between them of over 0.2 eV (0.87 on average) were 58% off, and 86% had the right sign. So rev-vdW-DF2 missed our pass mark (0.2 eV and 25%, with differences under 50% off and 85% right in sign). RPBE met it. Trends between faces are barely tested. No measured case had a halogen, a precursor or a large ligand, or was on Mo or a silicide.", "In all 26 whole reactions that were checked against tabulated enthalpies (of metal halides, carbonyls and RuO₄), all four methods put the way from the gaseous precursor to the film too far uphill, by a mean 1.6 to 1.9 eV a molecule (47% to 57% of the mean size). Their spread doesn't show this error, and how it's shared among the steps is unknown.", "That check is of clean faces. Among spectators only two values were checked, water's binding among O on Ru and CO's barrier to burning among O on Rh (with 0.44 of a layer, against the measured 0.5), and the mean absolute error was 0.18 eV (20% of the mean size) in rev-vdW-DF2, 0.33 (37%) in r²SCAN+rVV10, 0.18 (21%) in optB88-vdW and 0.27 (30%) in RPBE. These are too few for a pass.", "A lower arrangement may exist. A fragment that is no step's reactant has seldom had such a start.", "Of 161 random states and tops on covered faces, a search twice as long from another seed found one lower by over 0.1 eV for 29 (18%), by 1.12 eV at most, and only a higher one for 25. It found one for 1 of the 2 that had none.", "In 14 random cases with no spin in the narrower cells, VASP's r²SCAN+rVV10 gave the saddles' heights over their two ends within 0.008 eV of this program's on average (1.0% of their mean size), and 0.04 eV at worst."], "outcome": "The top is a saddle that was converged on DFT's forces, with a negative curvature along its mode. DFT relaxations from its two sides gave the structures before and after it. Those could stop at 0.05 eV/Å, so either may be a shelf and no true minimum. The Ru–C distance is already 2.66 Å in the minimum before this saddle, which is past what counts as a bond. DFT also followed that first stretch, and its top lies 0.07 eV lower in rev-vdW-DF2.", "top_above_the_reactants_eV": {"covered": {"rev-vdW-DF2": 0.92, "r²SCAN+rVV10": 1.2, "optB88-vdW": 0.69, "RPBE": -0.17, "range": "1.37 eV, 184% of their mean size (0.51 eV without RPBE)"}, "clean": {"rev-vdW-DF2": 0.44, "r²SCAN+rVV10": 0.4, "optB88-vdW": 0.49, "RPBE": 0.65}}, "top_above_the_free_molecule_eV": {"covered": {"rev-vdW-DF2": -0.31, "r²SCAN+rVV10": -0.59, "optB88-vdW": -0.54, "RPBE": 1.41, "range": "2.00 eV, 281% of their mean size (0.28 eV without RPBE)", "signs": "differ, but only by RPBE's"}, "clean": {"rev-vdW-DF2": -2.37, "r²SCAN+rVV10": -2.91, "optB88-vdW": -2.15, "RPBE": 0.31}}, "rise_of_the_top_from_the_clean_face_eV": {"rev-vdW-DF2": 2.06, "r²SCAN+rVV10": 2.32, "optB88-vdW": 1.62, "RPBE": 1.1, "range": "1.22 eV, 69% of their mean size (0.70 eV without RPBE)", "signs": "agree"}, "rates": {"about": "By transition-state theory, at kT/h over the highest in free energy of the top and the two sides, with no tunnelling, diffusion or count of equivalent paths. Where two fragments meet, a constant is per site, and is to be multiplied by both coverages. The adsorbate's atoms vibrate harmonically on a rigid slab, with imaginary modes and those under 50 cm⁻¹ raised to that, which understates the entropy of what is loosely bound. They leave out the layer's own vibrations and the entropy of its arrangements. The products apart have no energy here, so no rise to them is counted.", "°C": [200, 300, 400], "forward": {"rev-vdW-DF2_zero_point_change_to_the_top_eV": -0.01, "rev-vdW-DF2_prefactor_over_the_top_at_300_°C_per_s": "1.7e+14", "log10_rate_constant_per_s": {"rev-vdW-DF2": [4.5, 6.2, 7.4], "r²SCAN+rVV10": [1.6, 3.8, 5.4], "optB88-vdW": [6.9, 8.3, 9.2], "RPBE": [13.0, 13.1, 13.1], "range": [11.4, 9.3, 7.7], "range_without_RPBE": [5.3, 4.5, 3.8]}}, "from_the_gas": {"about": "Of an ideal gas that is trapped at every collision, and then either leaves or takes this step, on 15 sites a nm². It assumes a free way to where the path begins, which may be a ready hole in the layer, so the real chance may be orders of magnitude lower.", "collisions_per_site_and_s_at_10_Pa": [5100.0, 4600.0, 4300.0], "log10_chance_per_collision_if_the_way_in_is_free": {"rev-vdW-DF2": [-3.2, -3.6, -3.8], "r²SCAN+rVV10": [-0.4, -1.1, -1.7], "optB88-vdW": [-0.8, -1.6, -2.1], "RPBE": [-24.6, -21.4, -19.2], "range": [24.2, 20.3, 17.5], "range_without_RPBE": [2.8, 2.5, 2.1]}}}, "in_rev-vdW-DF2": {"apart": {"Ru(C2H5)Cp(CO)2*": "Ru to 3 Ru; C to 3 Ru; O to 1 Ru; C to 1 Ru"}, "along_the_path": {"before": {"eV_against_the_top_on_the_structures_mesh": -0.08, "parting_Ru1–C2_Å": 2.66, "bonded": "C to 1 Ru"}, "top": {"eV_against_the_top_on_the_structures_mesh": 0.0, "parting_Ru1–C2_Å": 2.98, "bonded": "C to 1 Ru"}, "after": {"eV_against_the_top_on_the_structures_mesh": -0.72, "parting_Ru1–C2_Å": 3.67, "bonded": "C to 1 Ru; Ru to a spectator's O"}}, "at_the_top": {"bonds_to_the_slab_Å": {"C2–Ru(s)": [2.23]}, "own_bonds_Å": {"C2–C5": 1.51, "Ru1–C9": 2.21, "Ru1–C11": 2.28, "C9–C11": 1.42, "Ru1–C13": 2.3, "C11–C13": 1.44, "Ru1–C15": 2.27, "C13–C15": 1.41, "Ru1–C17": 2.17, "C9–C17": 1.44, "C15–C17": 1.44, "Ru1–C19": 1.89, "C19–O20": 1.15, "Ru1–C21": 1.88, "C21–O22": 1.15}, "bader_charge_e": 0.64, "bader_charges_e": {"Ru1": 0.84, "C2": -0.17, "C5": 0.03, "C9": -0.07, "C11": -0.1, "C13": -0.07, "C15": -0.09, "C17": -0.09, "C19": 0.99, "O20": -1.08, "C21": 0.94, "O22": -1.1}, "work_function_eV": {"the_layer_alone": 6.42, "with_it": 4.57}, "wavenumbers_cm-1": "42i 25 32 59 67 71 76 94 97 101 127 143 215 257 280 308 339 379 389 416 467 476 503 533 570 581 585 707 808 816 824 843 868 871 925 936 948 983 987 1005 1048 1051 1052 1102 1188 1246 1338 1341 1350 1359 1396 1421 1424 1436 1991 2029 2654 2934 2989 3033 3063 3129 3137 3145 3152 3161", "to_the_nearest_spectators_Å": ["H3–O(l) 1.97", "H12–O(l) 2.23", "H14–O(l) 2.44"], "structure_Å": "Ru1 0.00 0.00 4.14; C2 -0.83 2.19 2.29; H3 -1.76 1.63 2.36; H4 0.06 1.53 2.48; C5 -0.85 3.43 3.16; H6 -1.70 4.07 2.90; H7 -0.98 3.16 4.23; H8 0.06 4.03 3.09; C9 1.65 -1.16 5.03; H10 1.59 -2.23 5.17; C11 2.21 -0.49 3.91; H12 2.66 -0.96 3.03; C13 2.11 0.93 4.15; H14 2.42 1.70 3.45; C15 1.49 1.13 5.41; H16 1.28 2.10 5.87; C17 1.17 -0.16 5.96; H18 0.72 -0.35 6.93; C19 -0.99 -1.57 3.74; O20 -1.55 -2.56 3.63; C21 -1.55 0.72 4.93; O22 -2.44 1.14 5.53; Ru(s) -0.32 2.48 0.14; O(l) -3.02 0.77 1.11; O(l) 3.84 -1.42 1.20; O(l) 2.41 0.86 1.16"}}, "notes": ["The two faces' tops are bound in unlike ways, so their difference includes a change of path.", "Where a top lies below the reactants or the products, the barrier is only the rise to the higher of those.", "In RPBE the reactant lies above the free molecule at this structure, so barriers and rates from that state mean little there."], "doubts": ["The barrier to getting through the layer from the gas has no estimate here, and may be what limits this step."], "run_times": ["a search for a fragment's layers with the learned potential PET-MAD (137 atoms): 3,325 s on 16 vCPUs (AMD EPYC).", "anneals by molecular dynamics, and relaxations with a learned potential, and not DFT (116 atoms): 103 s on one shared H100.", "relaxations with a learned potential, and not DFT (116 atoms): 1 s on one shared H100.", "rev-vdW-DF2 relaxation of a slab in our DFT code, 4 runs (116 atoms): 72 to 121 s each on 16 vCPUs (AMD EPYC).", "rev-vdW-DF2 single point on a slab in our DFT code, with a search for lower electronic states, 3 runs (116 atoms): 77 to 1,006 s each on 16 vCPUs (AMD EPYC).", "a search for a fragment's poses with the learned potential PET-MAD (122 atoms): 853 s on 16 vCPUs (AMD EPYC).", "a search for a step's saddles with the learned potential PET-MAD, 2 runs (122 to 138 atoms): 1,216 to 4,457 s each on 16 vCPUs (AMD EPYC, Intel Xeon).", "a search for a fragment's poses among spectators with the learned potential PET-MAD (138 atoms): 1,635 s on 16 vCPUs (Intel Xeon).", "rev-vdW-DF2 search for a saddle and its ends in our DFT code, with the learned potential PET-MAD choosing the steps, 2 runs (138 atoms): 3,128 to 4,498 s each on 16 vCPUs (AMD EPYC).", "r²SCAN+rVV10 single point on a slab in our DFT code, with a search for lower electronic states, 2 runs (116 to 138 atoms): 572 to 938 s each on 16 vCPUs (AMD EPYC, Intel Xeon).", "optB88-vdW single point on a slab in our DFT code, with a search for lower electronic states, 2 runs (116 to 138 atoms): 109 to 225 s each on 16 vCPUs (AMD EPYC).", "RPBE single point on a slab in our DFT code, with a search for lower electronic states, 2 runs (116 to 138 atoms): 77 to 409 s each on 16 vCPUs (AMD EPYC, Intel Xeon).", "a run of our DFT code that needed more memory (138 atoms): 884 s on 16 vCPUs (AMD EPYC).", "rev-vdW-DF2 single point on a slab in our DFT code, with a search for lower electronic states (138 atoms): 704 s on 32 vCPUs (Intel Xeon).", "rev-vdW-DF2 force constants of an adsorbate by finite differences in our DFT code, 4 runs (138 atoms): 1,781 to 2,943 s each on 16 vCPUs (AMD EPYC, Intel Xeon)."]}